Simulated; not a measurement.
{"formula": "LaNiGe2", "space_group": "Cmcm", "property": "surface energy and work function", "of": {"face": "(1 3 1)", "termination": "Ni, with Ge at 0.48 Å beneath it as cut"}, "method": {"name": "r²SCAN on a slab", "program": "dft", "known_error": "In our r²SCAN tests, work functions were 0.2 eV too low on average and up to 0.7 (37 faces of 16 crystals), and five elements' mean surface energies within 21% of measurement; compounds' are untested."}, "notes": ["The slab has no spin, so any moment that Ni would take up at the face is left out.", "The surface stress is rough: in our test on one face of a metal, it went from 0.8 to 1.9 N/m with the mesh and the thickness.", "The cut breaks 17.2 La–Ge (3.19 to 3.36 Å), 6.9 La–Ni (3.28 Å), 6.9 Ni–Ge (2.40 to 2.44 Å) and 1.7 Ge–Ge (2.58 Å) bonds per nm², for the two new faces together.", "The slab is bare and stoichiometric. A learned potential (PET-OMat) chose its cut and starting positions, from which r²SCAN relaxed it. A reconstruction may have been missed, and no other thickness was tried."], "values": {"surface_energy_J_per_m2": 1.09, "work_function_eV": 3.65, "tensile_surface_stress_averaged_over_directions_N_per_m": 0.7, "outer_atoms_move_out_from_slab_middle_A": {"Ni": -0.57}}, "structure": {"cell": {"a": 4.329, "b": 16.857, "c": 4.238}, "sites": [["La", "4c", 0, 0.1089, 0.25], ["Ni", "4c", 0, 0.3168, 0.25], ["Ge", "4c", 0, 0.4566, 0.25], ["Ge", "4c", 0, 0.75, 0.25]], "relaxed_in": "r²SCAN", "starting_structure": "a calculated one from the Materials Project", "slab": {"atoms": 32, "thickness_A": 10.7, "surface_cell": {"a": 6.06, "b": 9.68, "gamma": 81.6}}}, "ground_state": {"method": "r²SCAN", "program": "dft", "energy_above_hull_meV_per_atom": 0, "magnetic_order": "none"}, "run_times": {"this_property": ["The learned potential PET-OMat, first guess at the structure, which DFT may not use (8 atoms): 11 s on 4 vCPUs (AMD EPYC).", "The learned potential PET-OMat, screening and relaxations of candidate slabs, 3 runs (at most 112 atoms): from 27 s (1 face) to 2.9 min (13 faces) on 16 vCPUs (AMD EPYC), summing to 3.8 min.", "r²SCAN relaxation in a fixed cell, 3 runs (cell with vacuum): from 17 s (16 atoms, 81 k-points, 4 steps) to 73 s (32 atoms, 24 k-points, 6 steps) on 16 vCPUs (AMD EPYC), summing to 2.1 min.", "r²SCAN single point, 6 runs: from 17 s (16 atoms, 169 k-points, cell with vacuum) to 69 s (32 atoms, 54 k-points, cell with vacuum) on 16 vCPUs (AMD EPYC), summing to 3.5 min.", "Together these used 2.5 vCPU-hours.", "These runs were for 3 cuts of its faces together."]}}